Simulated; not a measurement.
{"formula": "CaMgAu2Zn2", "space_group": "P-3m1", "property": "electric field gradients and quadrupole couplings", "method": {"name": "r²SCAN", "program": "dft", "known_error": "These runs use's own PAW data, which differ from the ground state's."}, "notes": ["The gradients are for atoms at rest. Vzz is the tensor's principal value of largest size. A coupling is the size of eQVzz/h, for the isotope's tabulated quadrupole moment Q (Stone, IAEA, INDC(NDS)-0833, 2021).", "Spin–orbit coupling is left out, which can move the gradients at and beside Au. In our tests it moved some heavy elements' by next to nothing, and Bi's in Bi₂Se₃ by over half."], "caution": "Some of these results are doubtful; see the notes after them.", "values": {"sites": {"Ca": {"Vzz_1e21_V_per_m2": -1.02, "asymmetry": 0.0, "isotope": "43Ca", "quadrupole_coupling_size_MHz": 1.01, "highest_NQR_line_MHz": 0.215}, "Mg": {"Vzz_1e21_V_per_m2": 0.4, "asymmetry": 0.0, "isotope": "25Mg", "quadrupole_coupling_size_MHz": 1.94, "highest_NQR_line_MHz": 0.582}, "Au": {"Vzz_1e21_V_per_m2": 22.2, "asymmetry": 0.0, "Vzz_axis": "along c (towards a neighbouring Zn)", "isotope": "197Au", "quadrupole_coupling_size_MHz": 293, "highest_NQR_line_MHz": 147}, "Zn": {"Vzz_1e21_V_per_m2": 6.93, "asymmetry": 0.0, "isotope": "67Zn", "quadrupole_coupling_size_MHz": 20.5, "highest_NQR_line_MHz": 6.14}}}, "structure": {"cell": {"a": 4.468, "c": 6.772}, "sites": [["Ca", "1a", 0, 0, 0], ["Mg", "1b", 0, 0, 0.5], ["Au", "2d", "1/3", "2/3", 0.2881], ["Zn", "2d", "1/3", "2/3", 0.7025]], "relaxed_in": "r²SCAN", "starting_structure": "a calculated one from the Alexandria database"}, "ground_state": {"method": "r²SCAN", "program": "dft", "energy_above_hull_meV_per_atom": 0, "magnetic_order": "none"}, "notes_on_the_results": {"notes": ["By Löwdin's projections in the DFT code, Au's d orbitals hold 9.77 electrons, and dxy + dx²−y² − (dxz + dyz)/2 − dz² is −0.03, with z along the axis of Vzz. These counts move charge from anions to cations, so they compare only between sites with like neighbours, and to about 0.03 electron. A positive imbalance makes Vzz more positive, but uneven p orbitals, which aren't counted, often outweigh it.", "The gradient at Au is less sure than the known error says. Those of linear gold(I) were 11 to 38% too small, and those of square-planar gold(III) up to 1.9 mm/s off, most of all where the measured one is near zero.", "At Ca, Mg and Zn, a coarser mesh of k-points may change the gradient by up to a quarter, or by 0.04 × 10²¹ V/m² where it is small."]}, "run_times": {"this_property": ["r²SCAN single point with electric field gradients (6 atoms, 3,600 k-points): 45 s on 4 vCPUs (Intel Xeon).", "r²SCAN single point with electric field gradients on a coarser k-mesh as a check (6 atoms, 1,960 k-points): 22 s on 4 vCPUs (Intel Xeon).", "r²SCAN single point (6 atoms, 972 k-points): 17 s on 4 vCPUs (AMD EPYC).", "Together these used 5.6 vCPU-minutes."]}}